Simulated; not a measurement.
{"formula": "Mn4SnSb3", "space_group": "P-6m2", "property": "magnetic ground state among collinear orders", "method": {"name": "r²SCAN", "program": "dft", "known_error": "On metals of V to Ni other than oxides and halides in our tests, it told rightly whether a magnet has a net moment or is an antiferromagnet in 82 of 96, made strong magnets' net moments 14% too large on average, and gave moments to 13 of 22 that have no magnetic order. Its competing phases and elements may have used any of our builds. Put on one zero, their energies agreed within 0.13 meV per atom in nine of ten, but about one magnetic run in fifty ended in another state."}, "notes": ["The moments are spins alone, and a site's is that within a sphere whose radius is about 0.4 of its atom's shortest bond.", "A label such as Mn1 counts that element's sites, in the structure's order.", "The values with spin–orbit coupling rest on a further run, with no atom moved and the spins started along c. All the others leave it out.", "The polarisation is averaged over about 0.1 eV.", "Moments that are too large can reverse the polarisation's sign, as they do in iron.", "r²SCAN puts grey tin, the reference for Sn, about 0.1 eV per atom too far below white tin, the metal (against the real difference in Mehl et al., arXiv:2010.07168). So a metal's formation energy can be about 0.1 eV too high for each Sn atom, as our fit to measured intermetallics also finds, with a wide scatter. That changes its energy above the hull only where elemental Sn is a competing phase.", "In our tests r²SCAN made most magnetic metals' net moments too large, a few by over half. A weak moment can be several times too large, and even a large one may not be real.", "r²SCAN's large moments on Mn made several metals' volumes over 5% too large in our tests."], "caution": "Some of these results are doubtful; see the notes after them.", "values": {"magnetic_order": "ferromagnetic", "kind_of_order_is_decided_in_this_method": true, "net_moment_μB_per_formula_unit": 14.46, "magnetisation_T": 0.98, "site_moments_μB": {"Mn1": 3.76, "Mn2": 3.88, "Sn": -0.22, "Sb1": -0.18, "Sb2": -0.16}, "spin_polarisation_at_fermi_level_percent": 12, "with_spin_orbit": {"sizes_of_spin_moments_μB": {"Mn": {"from": 3.78, "to": 3.91}, "Sn": 0.21, "Sb": 0.16}, "net_spin_moment_μB_per_formula_unit": 14.63}, "without_it_on_the_same_k_points": {"sizes_of_spin_moments_μB": {"Mn": {"from": 3.78, "to": 3.9}, "Sn": 0.21, "Sb": 0.16}, "net_spin_moment_μB_per_formula_unit": 14.61}, "list_of_orders": [{"order": "parallel spins", "energy_meV_per_magnetic_atom": 0}, {"order": "spins opposed in none of the Mn1–Mn1 pairs at 2.88 Å, all of the Mn1–Mn2 pairs at 2.91 Å and none of the Mn2–Mn2 pairs at 2.92 Å", "energy_meV_per_magnetic_atom": 29}, {"order": "spins opposed in none of the Mn1–Mn1 pairs at 2.88 Å, none of the Mn1–Mn2 pairs at 2.91 Å and all of the Mn2–Mn2 pairs at 2.92 Å", "energy_meV_per_magnetic_atom": 42}, {"order": "spins opposed in all of the Mn1–Mn1 pairs at 2.88 Å, none of the Mn1–Mn2 pairs at 2.91 Å and none of the Mn2–Mn2 pairs at 2.92 Å", "energy_meV_per_magnetic_atom": 44}]}, "structure": {"cell": {"a": 4.125, "c": 11.629}, "sites": [["Mn", "2g", 0, 0, 0.124], ["Mn", "2g", 0, 0, 0.3745], ["Sn", "1c", "1/3", "2/3", 0], ["Sb", "1d", "1/3", "2/3", 0.5], ["Sb", "2i", "2/3", "1/3", 0.2467]], "relaxed_in": "r²SCAN", "starting_structure": "a calculated one, made by putting other elements into a structure from the Materials Project or the Crystallography Open Database and relaxing it with the learned potential PET-OMat"}, "ground_state": {"method": "r²SCAN", "program": "dft", "energy_above_hull_meV_per_atom": 8}, "notes_on_the_results": {"notes": ["By their coarse meshes of k-points, the list's energies can be several meV off.", "This is the lowest state found from 16 collinear starts. The list's distances and energies, per Mn, are from rougher runs with fewer k-points, on the structure relaxed from parallel spins. With the two compared states relaxed and with the full k-points, the best other state lies 21 meV per Mn higher. The list leaves out further states, from +74 up.", "The best other state, which lay at +29 meV per Mn in the rougher runs, has relaxed into a structure that differs from the ground state's by a strain of up to 1.5% and shifts of up to 0.04 Å. A start with parallel spins that is relaxed from there reaches no clearly lower form."]}}